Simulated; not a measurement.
{"formula": "SrCa2PbSe4", "space_group": "P2/m", "property": "refractive index and optical absorption", "method": {"name": "r²SCAN with spin–orbit coupling, by independent particles, with the shift that would give HSE06's gap without the coupling, and without excitons, local fields or phonons", "program": "dft", "known_error": "In our tests it missed 15 measured gaps of compounds of Tl, Pb or Bi by 0.4 eV on average, mostly too low, and eight refractive indices were 4% too high."}, "notes": ["Each transition is smeared by 0.1 eV, which limits how well an onset is placed.", "The remaining notes are on the crystal's structure and ground state.", "The gap in r²SCAN+rVV10 is typically 20 to 30% too narrow, by our tests.", "With spin–orbit coupling a gap in r²SCAN+rVV10 is usually too narrow, so it needn't be nearer the real one than the gap without."], "values": {"refractive_index_at_long_wavelengths": 2.56, "electronic_permittivity": 6.58, "refractive_index_at_589_nm": 2.82, "refractive_index_at_589_nm_by_polarisation": {"at 9° from a": 2.78, "along b": 2.84, "nearly perpendicular to the ab plane": 2.85}, "birefringence_at_long_wavelengths": 0.042, "birefringence_at_589_nm": 0.068, "abbe_number": null, "onset_of_direct_absorption_at_1_per_μm_eV": 2.55, "onset_above_band_gap_eV": 0.11, "onset_of_direct_absorption_at_10_per_μm_eV": 3.03, "direct_absorption_at_589_nm_per_μm": 0, "efficiency_of_an_ideal_solar_cell_0.5_μm_thick_by_direct_absorption_percent": 10.8}, "structure": {"cell": {"a": 7.403, "b": 4.276, "c": 7.451, "beta": 109.37}, "sites": [["Sr", "1a", 0, 0, 0], ["Ca", "1f", 0, 0.5, 0.5], ["Ca", "1g", 0.5, 0, 0.5], ["Pb", "1e", 0.5, 0.5, 0], ["Se", "2m", 0.2457, 0, 0.7363], ["Se", "2n", 0.2547, 0.5, 0.2634]], "relaxed_in": "r²SCAN+rVV10", "starting_structure": "a calculated one from the Alexandria database"}, "ground_state": {"method": "r²SCAN+rVV10", "program": "dft", "energy_above_hull_meV_per_atom": 19, "magnetic_order": "none"}, "notes_on_the_results": {"notes": ["Every transition is moved up by 0.26 eV, which without the coupling would make the least direct gap 2.95 eV, as in HSE06. The coupling narrows r²SCAN's least direct gap by 0.42 eV, to 2.27 eV, which the shift makes 2.52 eV. It narrows r²SCAN's band gap by 0.41 eV, and the same change turns the 2.85 eV in HSE06 into 2.44 eV.", "Some polarisation reaches 1 per μm at 2.52 eV, and at 2.76 eV all of them do, a spread of 0.23 eV. The first polarisation lies along b and the last at 34° from a, 90° apart.", "Up to 10 eV, the mean ε₂, smoothed by 0.1 eV, has a peak of 11 at 5.1 eV.", "The mean index rises by 0.3206 from 656 to 486 nm, for an Abbe number of 5.7, which doesn't count, since the crystal absorbs at or near those wavelengths.", "Sunlight (AM1.5G) offers 6.9 mA/cm² above the band gap of 2.44 eV, of which a film 500 nm thick on a mirror, with no reflection at its front, absorbs 5.5 by direct transitions. With only the radiative loss of a perfect absorber with that gap, a film's efficiency would be 10.8%.", "Without the coupling, by the same functional and shift, absorption would reach 1 per μm at 3.07 eV, which is 0.22 eV above its band gap of 2.85 eV; the spread between polarisations would be 0.44 eV; the index at 589 nm would be 2.71; the Abbe number would be 9.9; a film's efficiency would be 3.8%."]}, "run_times": {"this_property": ["r²SCAN single point, 2 runs (8 atoms): 10 s (48 k-points) and 16 s (168 k-points) on 4 vCPUs (Intel Xeon).", "r²SCAN single point with band energies, 2 runs (8 atoms, 48 k-points): 27 s (bands at 109 k-points) and 28 s (bands at 59 k-points) on 4 vCPUs (Intel Xeon).", "HSE06 single point with band energies (8 atoms, 48 k-points, bands at 4 k-points): 13 s on 16 vCPUs (AMD EPYC).", "r²SCAN+SOC single point with band energies (8 atoms, 48 k-points, with a search for the band edges over many further k-points): 23 s on 16 vCPUs (Intel Xeon).", "r²SCAN+SOC single point with independent-particle optics (8 atoms, 54 k-points, 1,458-point k-mesh for the optics, 220 bands): 7.1 min on 16 vCPUs (Intel Xeon).", "r²SCAN single point with independent-particle optics (8 atoms, 54 k-points, 1,458-point k-mesh for the optics, 110 bands): 39 s on 16 vCPUs (Intel Xeon).", "r²SCAN single point with independent-particle optics (8 atoms, 80 k-points, 110 bands, k·p interpolation between the k-points): 1.8 min on 4 vCPUs (Intel Xeon).", "Together these used 2.4 vCPU-hours."]}}